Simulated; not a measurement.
{"formula": "AgCd2GaS4", "space_group": "Pmn2_1", "property": "self-trapping of a carrier as a small polaron", "of": {"carrier": "electron"}, "method": {"name": "r²SCAN supercell at one k-point, searched from several distortions in PBEsol, with the carrier's self-interaction avoided by taking its energy from an orbital of the distorted, neutral cell and its forces from a run with a twentieth of it, and corrected for the cell's size", "program": "VASP 6.6.1, with our DFT code for the permittivities, and pydefect 0.10.1 for the correction", "known_error": "In 34 cases in oxides and halides, of which only three were free holes, it agreed with measurement on whether a carrier traps itself."}, "notes": ["A starting distortion around a single atom was calculated for Ga and Cd, and for no other element.", "Only a few of the crystal's bonds and sites were distorted, so a trap elsewhere isn't ruled out.", "The remaining notes are on the crystal's structure and ground state.", "r²SCAN puts Cu's and Ag's filled d levels too high, so such a compound's gap is typically 0.6 to 1.1 eV too narrow, and can close."], "values": {"trapping_energy_eV": 0.0}, "structure": {"cell": {"a": 8.178, "b": 6.926, "c": 6.631}, "sites": [["Ag", "2a", 0, 0.1596, 0], ["Cd", "4b", 0.2472, 0.3239, 0.496], ["Ga", "2a", 0, 0.8228, 0.4998], ["S", "2a", 0, 0.1338, 0.6146], ["S", "2a", 0, 0.8201, 0.1557], ["S", "4b", 0.2324, 0.6749, 0.6125]], "relaxed_in": "r²SCAN", "starting_structure": "a measured one from the Crystallography Open Database"}, "ground_state": {"method": "r²SCAN", "program": "our DFT code", "energy_above_hull_meV_per_atom": 0, "magnetic_order": "none"}, "notes_on_the_results": {"notes": ["The supercell has 48 atoms, and its images lie 9.6 Å apart. In that cell, at one mean-value k-point, away from Γ, VASP relaxed two starting distortions with PBEsol, in which none bound the electron, and then the likeliest that hadn't stayed localised with r²SCAN. In r²SCAN, at that k-point, the undistorted cell's lowest empty orbital is 53% on S, 22% on Cd, 15% on Ga and 9% on Ag, counting only what lies within spheres about the atoms, which would miss much of it if it is s-like.", "No self-trapped electron was found. Held on a single Ga (one with 4 S neighbours), it costs 1.2 eV more than a free one in PBEsol. From the likeliest other starting structure it spread too far to count as localised in both functionals, even when the forces that it exerts on the atoms were artificially increased. So the trapping energy is given as 0. A large polaron, wider than the cell, isn't ruled out."]}, "run_times": {"this_property": ["Our DFT code, r²SCAN single point (16 atoms, 36 k-points): 11 s on 4 vCPUs (AMD EPYC).", "Our DFT code, r²SCAN DFPT Γ-point phonons, permittivity and Born charges with their ground state (16 atoms, 48 k-points, 180-point k-mesh for the density and further k-points of its own for the field's response): 3.2 min on 16 vCPUs (AMD EPYC).", "pydefect, finite-size charge corrections, 2 runs: 3 s each on 4 vCPUs (AMD EPYC)."]}}